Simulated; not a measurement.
{"step": "O2* → 2 O*", "face": "RuAl(100)", "about": "Part of a network of reactions for the thermal atomic layer deposition of RuAl on itself. The slab was cut from the crystal at rev-vdW-DF2's lattice (a = 2.993 Å), and is 8.8 Å thick, with its lowest 57% of atoms held and Al outermost. In rev-vdW-DF2 it had the lowest surface energy of 8 endings of 5 low-index faces that aren't polar, each in its smallest cell, at chemical potentials midway between those of the film's equilibria with its two neighbouring solids. In rev-vdW-DF2's tests of this slab with Cl, CO and an adatom, a finer k-mesh than the energies' moved an energy of adsorption by up to 0.02 eV (0.9%), a wider cell (where the site was the same) by 0.02 eV (0.9%), and more held layers by 0.02 eV (1.2%), where the percentages are of those energies' mean size.", "method": "Plane-wave PAW DFT in our DFT code. rev-vdW-DF2 made the structures and vibrations, from starts that learned potentials proposed, and r²SCAN+rVV10, optB88-vdW and RPBE are single points on those structures. optB88-vdW is close kin to rev-vdW-DF2, so their agreement shows little, and RPBE has no dispersion, so it binds large fragments too weakly. A star marks what is adsorbed. Each fragment is alone in its cell on a clean face, where a film that grows is crowded and rough. Energies are electronic, with no zero-point energy unless they say so. The slab is Al48Ru36, with its lowest 48 atoms held, in a cell of 1.07 nm² by 25 Å, with a dipole correction. Its k-mesh is 2×2 shifted for structures and 3×3 for energies, which are extrapolated from a Gaussian smearing of 0.2 eV. Each energy had a search for lower electronic states. rev-vdW-DF2's also tested for a magnet, and the other methods have spin only where it found one. Wavenumbers are with the slab held still, so by the reduced mass the stretch of a bond to one of its atoms is too low, by up to about half where that atom is much the lighter. Reactants and products are each at their lowest found, and apart, from runs that aren't among those timed here. For a metal complex that any cycle doses, a whole silane, H2, O2, O3 and N2O, that is only among the forms in which it lands from the gas. Free molecules and solids were relaxed in rev-vdW-DF2 too, in cells and meshes of their own, and each method has one cutoff for them and the slab. Atoms count as bonded within 1.22 times the sum of their covalent radii plus 0.1 Å, and hollows of different stacking aren't told apart.", "search": "The learned potential PET-MAD began 18 scans and 40 guesses with the bonds half made, and refined the lowest, which it also tried at 24 other places. Another learned potential climbed from 32 copies of the lowest tops. DFT tried 2 of the lowest paths, and a lower one may exist. Moves between sites and conformers are taken to be faster than the step. One calculator jumped between all these structures, which is the likely cause of any warning on its trajectory's energy.", "known_errors": ["Against 15 barriers of small molecules on Ru, Rh, Ir and NiAl, derived from measurements (three are those of functionals that match molecular beams, one of them RPBE), the mean absolute error was 0.41 eV (46% of the mean size) in rev-vdW-DF2, 0.50 (55%) in r²SCAN+rVV10, 0.35 (39%) in optB88-vdW and 0.16 (18%) in RPBE. On average rev-vdW-DF2 put the 7 from the gas 0.56 eV (77%) too low, the 5 splittings on the surface 0.29 eV (31%) too low and the 3 recombinations 0.28 eV (22%) too high. In rev-vdW-DF2, 29 differences between them of over 0.2 eV (0.87 on average) were 58% off, and 86% had the right sign. So rev-vdW-DF2 missed our pass mark (0.2 eV and 25%, with differences under 50% off and 85% right in sign). RPBE met it. Trends between faces are barely tested. No measured case had a halogen, a precursor or a large ligand, or was on Mo or a silicide.", "A random 162 steps were searched again on PET-MAD alone, about three times as hard and from another seed. In rev-vdW-DF2 its top was over 0.1 eV lower (about 14% of a typical barrier) in 24, and that much higher in 11. Only 10 of the lower ones were converged saddles that lead to the products, and those were at most 0.5 eV lower.", "As a test of the program alone, VASP made r²SCAN+rVV10 single points on the same structures for 1099 steps of smaller fragments without spin. Its barriers differed from our DFT code's by a mean 0.004 eV (0.6% of their mean size), and by at most 0.03."], "outcome": "The top is a saddle that was converged on DFT's forces, with a negative curvature along its mode. DFT relaxations from its two sides gave the structures before and after it. Those could stop at 0.05 eV/Å, so either may be a shelf and no true minimum. The saddle's mode hardly changes the reacting O–O distance, so it's mainly another motion, such as a turn, a slide or an approach to the slab.", "top_above_the_reactants_eV": {"rev-vdW-DF2": 0.05, "r²SCAN+rVV10": 0.07, "optB88-vdW": 0.05, "RPBE": 0.08, "range": "0.03 eV, of values near zero (0.02 eV without RPBE)"}, "top_above_the_free_molecule_eV": {"rev-vdW-DF2": -3.38, "r²SCAN+rVV10": -3.12, "optB88-vdW": -3.55, "RPBE": -2.81, "range": "0.74 eV, 23% of their mean size (0.43 eV without RPBE)", "signs": "agree"}, "reaction_energy_eV": {"rev-vdW-DF2": -3.64, "r²SCAN+rVV10": -3.68, "optB88-vdW": -3.77, "RPBE": -3.48, "range": "0.29 eV, 8% of their mean size (0.13 eV without RPBE)", "signs": "agree"}, "rates": {"about": "By transition-state theory, at kT/h over the highest in free energy of the top and the two sides, with no tunnelling, diffusion or count of equivalent paths. Where two fragments meet, a constant is per site, and is to be multiplied by both coverages. The adsorbate's atoms vibrate harmonically on a rigid slab, with imaginary modes and those under 50 cm⁻¹ raised to that, which understates the entropy of what is loosely bound.", "°C": [200, 300, 400], "forward": {"rev-vdW-DF2_zero_point_change_to_the_top_eV": -0.01, "rev-vdW-DF2_prefactor_over_the_top_at_300_°C_per_s": "2.0e+12", "log10_rate_constant_per_s": {"rev-vdW-DF2": [11.9, 11.9, 12.0], "r²SCAN+rVV10": [11.6, 11.8, 11.8], "optB88-vdW": [11.8, 11.9, 12.0], "RPBE": [11.5, 11.7, 11.8], "range": [0.4, 0.2, 0.2], "range_without_RPBE": [0.3, 0.1, 0.2]}}, "backward": {"rev-vdW-DF2_zero_point_change_to_the_top_eV": -0.01, "rev-vdW-DF2_prefactor_over_the_top_at_300_°C_per_s": "3.2e+12", "log10_rate_constant_per_s": {"rev-vdW-DF2": [-26.7, -19.8, -15.0], "r²SCAN+rVV10": [-27.3, -20.4, -15.5], "optB88-vdW": [-28.1, -21.0, -16.0], "RPBE": [-25.3, -18.7, -14.0], "range": [2.8, 2.3, 2.0], "range_without_RPBE": [1.4, 1.2, 1.0]}}, "from_the_gas": {"about": "Of an ideal gas that is trapped at every collision, and then either leaves or takes this step, on 15 sites a nm².", "collisions_per_site_and_s_at_10_Pa": [14000.0, 13000.0, 12000.0], "log10_chance_per_collision": {"rev-vdW-DF2": [0.0, 0.0, 0.0], "r²SCAN+rVV10": [0.0, 0.0, 0.0], "optB88-vdW": [0.0, 0.0, 0.0], "RPBE": [0.0, 0.0, 0.0], "range": [0.0, 0.0, 0.0], "range_without_RPBE": [0.0, 0.0, 0.0]}}}, "in_rev-vdW-DF2": {"apart": {"O2*": "O to 1 Al (×2)", "O*": "O to 2 Al"}, "along_the_path": {"before": {"eV_against_the_top_on_the_structures_mesh": -0.04, "parting_O1–O2_Å": 1.49, "bonded": "O to 1 Al (×2)"}, "top": {"eV_against_the_top_on_the_structures_mesh": 0.0, "parting_O1–O2_Å": 1.5, "bonded": "O to 1 Al (×2)"}, "after": {"eV_against_the_top_on_the_structures_mesh": -3.65, "parting_O1–O2_Å": 3.22, "bonded": "O to 2 Al (×2)"}}, "at_the_top": {"bonds_to_the_slab_Å": {"O1–Al(s)": [1.82], "O2–Al(s)": [1.82]}, "own_bonds_Å": {"O1–O2": 1.5}, "bader_charge_e": -1.66, "bader_charges_e": {"O1": -0.83, "O2": -0.83}, "work_function_eV": {"clean": 3.36, "with_it": 4.23}, "largest_move_of_a_slab_atom_Å": 0.19, "wavenumbers_cm-1": "30i 103 209 454 509 747", "structure_Å": "O1 0.00 0.00 1.73; O2 -0.87 -1.22 1.76; Al(s) -0.15 0.90 0.15; Al(s) -1.72 -1.46 0.16"}}, "doubts": ["Some of these results are doubtful; see the notes after them."], "notes_on_the_results": {"doubts": ["On PET-MAD the molecule broke as it landed in 24 of 40 tries, so it probably also has a faster way to split than this one."]}, "run_times": ["a search for a fragment's poses with the learned potential PET-MAD (86 atoms): 239 s on 16 vCPUs (AMD EPYC).", "a search for a step's saddles with the learned potential PET-MAD (86 atoms): 549 s on 16 vCPUs (AMD EPYC).", "rev-vdW-DF2 search for a saddle and its ends in our DFT code, with the learned potential PET-MAD choosing the steps, 2 runs (86 atoms): 430 to 436 s each on 16 vCPUs (AMD EPYC).", "rev-vdW-DF2 relaxation of a slab in our DFT code (84 atoms): 28 s on 16 vCPUs (AMD EPYC).", "rev-vdW-DF2 single point on a slab in our DFT code, with a search for lower electronic states, 3 runs (84 to 86 atoms): 19 to 325 s each on 16 vCPUs (AMD EPYC).", "r²SCAN+rVV10 single point on a slab in our DFT code, with a search for lower electronic states, 2 runs (84 to 86 atoms): 89 to 140 s each on 16 vCPUs (AMD EPYC).", "optB88-vdW single point on a slab in our DFT code, with a search for lower electronic states, 2 runs (84 to 86 atoms): 42 to 52 s each on 16 vCPUs (AMD EPYC).", "RPBE single point on a slab in our DFT code, with a search for lower electronic states, 2 runs (84 to 86 atoms): 21 to 48 s each on 16 vCPUs (AMD EPYC).", "searches for saddles and their ends with a learned potential, and not DFT (86 atoms): 24 s on one shared H100.", "rev-vdW-DF2 force constants of an adsorbate by finite differences in our DFT code (86 atoms): 233 s on 16 vCPUs (AMD EPYC)."]}